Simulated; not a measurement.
{"formula": "UNiPN", "space_group": "P4/nmm", "property": "band gap", "method": {"name": "HSE06, without phonons or spin–orbit coupling", "program": "dft", "known_error": "In our tests HSE06 left no gap in two magnets that are measured to have one of about 1 eV or more."}, "notes": ["The calculation keeps the crystal's symmetry, so it could miss a gap that needs orbitals or charges to order, or atoms to pair.", "The remaining notes are on the crystal's structure and ground state.", "A partly filled 5f shell has several states in r²SCAN, and a calculation can end in one that is up to 0.1 eV per atom above the lowest, with another gap and another ranking of the magnetic orders. In our tests, r²SCAN's volumes for metals with moments on uranium ran from 4% too small to 7% too large. In our tests against measurement, r²SCAN bound U₂N₃ too strongly, by 0.12 to 0.15 eV per atom, though it had UN's formation energy right.", "DFT can miss strong correlation in the 5f bands of uranium, so the real states at the Fermi level may be quite different.", "r²SCAN can give a metal moments that are too large, or that the real one lacks, and can choose the wrong order."], "caution": "The crystal's structure or ground state is in some doubt; see the notes after the results.", "values": {"band_gap_eV": 0.0}, "structure": {"origin_choice": 2, "cell": {"a": 3.794, "c": 7.817}, "sites": [["U", "2c", 0.25, 0.25, 0.3472], ["Ni", "2a", 0.75, 0.25, 0], ["P", "2c", 0.25, 0.25, 0.8488], ["N", "2b", 0.75, 0.25, 0.5]], "relaxed_in": "r²SCAN", "starting_structure": "a calculated one from the Alexandria database"}, "ground_state": {"method": "r²SCAN", "program": "dft", "energy_above_hull_meV_per_atom": 0, "band_gap_eV": 0.0, "band_gap_with_spin_orbit_eV": 0.0, "magnetic_order": "antiferromagnetic"}, "notes_on_the_results": {"notes": ["The remaining notes are on the crystal's structure and ground state.", "The ground state's moments on uranium are the spins alone, without the orbital moments that spin–orbit coupling brings. The real moments on uranium, and their order, may be quite different, and in many such metals they vanish."]}, "run_times": {"this_property": ["HSE06 single point with band energies (16 atoms, 98 k-points, bands at 8 k-points, spin-polarised): 11 min on 16 vCPUs (AMD EPYC).", "HSE06 single point with band energies, 3 runs (16 atoms, 98 k-points, bands at 8 k-points, spin-polarised): 9.5 to 36 min each on 32 vCPUs (Intel Xeon), summing to 56 min.", "PBEsol+U single point, 3 runs (16 atoms, 16 k-points, spin-polarised): 21 to 49 s each on 4 vCPUs (Intel Xeon), summing to 93 s.", "PBEsol+U search for the lowest filling of the orbitals (16 atoms, 16 k-points, spin-polarised, light settings): 15 min on 4 vCPUs (Intel Xeon).", "Together these used 34 vCPU-hours."]}}